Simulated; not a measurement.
{"formula": "NiO2", "space_group": "P-3m1", "property": "point defect", "of": {"defect": "Gd on Ni's site"}, "method": {"name": "DD-RSH-CAM supercell at one k-point, with the atoms held where r²SCAN+rVV10 left them after a search in PBEsol, and corrected for its size, with the 4f electrons of Gd held in the core, as many as Gd³⁺ has", "program": "VASP 6.6.1, with our DFT code for the band gap and the permittivities, and pydefect 0.10.1 for the correction", "known_error": "This sort of defect wasn't checked systematically, but donors' levels deeper than 0.1 eV were 0.4 eV from measured ones on average, and anion vacancies' 0.2 eV; any level at which the 4f shell of Gd gains or loses an electron is missing, and so is any charge that needs one."}, "notes": ["Charges from +3 to −1 were calculated, in a supercell of 72 atoms whose images lie 9.6 Å apart. There, at one mean-value k-point, away from Γ, VASP relaxed 21 defect structures with PBEsol, and then, with r²SCAN+rVV10, the best at each charge that the defect held. A relaxation stops, often at its first step in the second functional, once it is predicted to gain under 4 meV more in the first or 8 meV in the second, and that gain is counted. One that runs out of steps may have up to 50 meV left. The size correction (after Kumagai and Oba) uses a static permittivity of 4.5 to 17.9 by axis.", "VASP then ran DD-RSH-CAM on four of the defect's structures and on the perfect cell, with the atoms held. Those are the states that were stable in r²SCAN or might become so, and the hybrid hasn't tested any other charge. The valence-band top is the perfect cell's highest level, moved by r²SCAN's step from its k-point to the true top, and the gap of 2.9 eV is DD-RSH-CAM's by our DFT code. DD-RSH-CAM's share of exact exchange falls from 100% at short range to 10% at long range, which is the inverse of the crystal's electronic permittivity, and is half way between at 0.3 Å. Where a band edge is made of d levels whose shell isn't full, DD-RSH-CAM's gap can be far too wide: by 1 to 3 eV in the monoxides from MnO to NiO (Liu et al., 2020, J. Phys.: Condens. Matter 32, 015502). In our tests it is 0.7 eV too wide in TiO₂, whose shell is empty, and in LiCoO₂, whose cobalt has no moment, it is 6.5 eV where HSE06 gives 4.2.", "The host's Ni may turn high-spin beside a defect, which wasn't sought, so lower states may have been missed.", "The remaining notes are on the crystal's structure and ground state.", "The gap in r²SCAN+rVV10 is typically 20 to 30% too narrow, by our tests."], "caution": "Some of these results are doubtful; see the notes after them.", "values": {"stable_charges": null, "transition_levels": null}, "structure": {"cell": {"a": 2.772, "c": 4.335}, "sites": [["Ni", "1a", 0, 0, 0], ["O", "2d", "1/3", "2/3", 0.2168]], "relaxed_in": "r²SCAN+rVV10", "starting_structure": "a guess, made by putting other elements into another crystal's structure, and relaxing or resizing it with learned potentials"}, "ground_state": {"method": "r²SCAN+rVV10", "program": "our DFT code", "energy_above_hull_meV_per_atom": 19, "magnetic_order": "none"}, "notes_on_the_results": {"notes": ["Its levels in DD-RSH-CAM aren't settled, since not every run finished soundly.", "Counting from the valence-band top, the study from r²SCAN+rVV10's energies, in HSE06's gap of 2.5 eV, has (+2/+1) at 1.15 eV; (+1/0) at 1.65 eV; (0/−1) at 1.66 eV. That puts (+2/+1) 1.33 eV, (+1/0) 0.83 eV and (0/−1) 0.82 eV below HSE06's conduction-band bottom.", "These further numbers aren't settled. By DD-RSH-CAM's own states, at +2, +1 and −1, (+2/+1) lies 1.07 eV above the valence-band top.", "The remaining notes are on the crystal's structure and ground state.", "The crystal's relaxation began in space group C2/m with 3 atoms in the primitive cell, and ended within 0.03 Å of the higher symmetry of space group P-3m1."]}, "run_times": {"this_property": ["Our DFT code, r²SCAN DFPT permittivity and Born charges with their ground state (3 atoms, 726 k-points, 864-point k-mesh for the field's response in a reduced basis, 2,048-point k-mesh for the sum of the electric susceptibility): 34 s on 16 vCPUs (AMD EPYC).", "Our DFT code, RPA@r²SCAN dielectric matrix at one q-point with its ground state (3 atoms, 18 k-points, 259 empty bands, 150 eV screening cutoff): 3 s on 4 vCPUs (AMD EPYC).", "Our DFT code, DD-RSH-CAM single point (3 atoms, 600 k-points): 18 s on 16 vCPUs (AMD EPYC).", "Our DFT code, DD-RSH-CAM's screened stand-in single point with band energies (3 atoms, 600 k-points, bands at 7 k-points): 20 s on 16 vCPUs (AMD EPYC).", "Our DFT code, r²SCAN single point, 2 runs (3 atoms): 4 s (288 k-points) and 8 s (1,296 k-points) on 4 vCPUs (AMD EPYC).", "Our DFT code, r²SCAN single point with band energies, 4 runs (3 atoms): from 4 s (288 k-points, bands at 54 k-points) to 8 s (288 k-points, bands at 518 k-points) on 4 vCPUs (AMD EPYC), summing to 23 s.", "Our DFT code, HSE06 single point with band energies (3 atoms, 600 k-points, bands at 7 k-points): 34 s on 16 vCPUs (AMD EPYC).", "Our DFT code, r²SCAN DFPT Γ-point phonons, permittivity and Born charges with their ground state (3 atoms, 726 k-points, 864-point k-mesh for the field's response in a reduced basis, 2,048-point k-mesh for the sum of the electric susceptibility): 57 s on 16 vCPUs (AMD EPYC).", "pydefect, finite-size charge corrections, 24 runs: 2 to 3 s each on 4 vCPUs (AMD EPYC), summing to 52 s.", "Its runs, timed or not, include those on the perfect crystal, and the semilocal search for the defect's structures."]}}